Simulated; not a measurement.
{"formula": "NaAgCO3", "space_group": "C2/c", "property": "spin–orbit splittings at the band edges", "method": {"name": "r²SCAN with spin–orbit coupling", "program": "dft", "known_error": "In our tests on 11 semiconductors with no atom heavier than tellurium, r²SCAN's split-off energies were typically 5% under the measured ones (in Carrier and Wei, arXiv:cond-mat/0403409), while its gaps are usually too narrow, and its spin splittings have had only one test against measurement (Sakano et al., arXiv:1205.3005)."}, "notes": ["The bands, and so the gap, were made self-consistent with spin–orbit coupling, with no atom moved.", "The crystal has an inversion, which with time reversal keeps every level twofold, so no band's spins are split.", "The remaining notes are on the crystal's structure and ground state.", "r²SCAN puts Cu's and Ag's filled d levels too high, so such a compound's gap is typically 0.8 to 1.5 eV too narrow, and can close."], "structure": {"cell": {"a": 20.205, "b": 5.99, "c": 5.187, "beta": 103.23}, "sites": [["Na", "8f", 0.1879, 0.21, 0.1773], ["Ag", "4e", 0, 0.1451, 0.25], ["Ag", "4e", 0, 0.6383, 0.25], ["C", "8f", 0.1357, 0.236, 0.64], ["O", "8f", 0.1036, 0.1429, 0.4216], ["O", "8f", 0.106, 0.3525, 0.7897], ["O", "8f", 0.1998, 0.2068, 0.709]], "relaxed_in": "r²SCAN", "starting_structure": "a guess, made by putting other elements into another crystal's structure, and relaxing or resizing it with learned potentials"}, "values": {"r²SCAN_gap_without_the_coupling_eV": 2.42, "r²SCAN_gap_with_the_coupling_eV": 2.41, "valence_top_at": "Γ", "conduction_bottom_at": "Γ", "valence_spin_splitting_meV": 0, "valence_spin_splitting_coefficient_α_eV_Å": 0, "conduction_spin_splitting_meV": 0, "conduction_spin_splitting_coefficient_α_eV_Å": 0}, "ground_state": {"method": "r²SCAN", "program": "dft", "energy_above_hull_meV_per_atom": 7, "magnetic_order": "none"}, "notes_on_the_results": {"notes": ["Without the coupling, neither edge is a threefold level that lies clear of the other bands, so no split-off energy is given.", "The remaining notes are on the crystal's structure and ground state.", "The crystal's relaxation began in space group P1 with 24 atoms in the primitive cell, and ended within 0.03 Å of the higher symmetry of space group C2/c.", "The crystal lies 7 meV per atom above another structure of this formula, one from our own calculations in space group P2_1/c."]}, "run_times": {"this_property": ["r²SCAN+SOC single point with band energies (24 atoms, 36 k-points, with a search for the band edges over many further k-points): 35 s on 16 vCPUs (Intel Xeon)."]}}